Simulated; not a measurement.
{"formula": "Cs4Re6(CN)4S9", "space_group": "P-1", "property": "surface energy and band edges", "of": {"face": "(0 1 -1)", "termination": "N, with N at 0.18 Å and Cs at 0.48 Å beneath it as cut"}, "method": {"name": "r²SCAN+rVV10 on a slab, with HSE06 for the band edges that are marked so", "program": "dft", "known_error": "In our tests on ten faces, ionisation energies were on average 0.4 eV off in HSE06 and 0.8 in r²SCAN, and up to 1.1 and 1.7 too low (MgO), and seven faces' affinities 0.3 and 0.4 eV off on average, and up to 0.9 and 1.2; the surface energy is untested."}, "notes": ["The slab is bare and stoichiometric. A learned potential (PET-OMat) chose its cut and starting positions, from which r²SCAN+rVV10 relaxed it, with its middle held. A reconstruction may have been missed.", "The values leave out spin–orbit coupling.", "The remaining notes are on the crystal's structure and ground state.", "The gap in r²SCAN+rVV10 is typically 20 to 30% too narrow, by our tests."], "structure": {"cell": {"a": 9.886, "b": 9.976, "c": 15.073, "alpha": 102.6, "beta": 107.82, "gamma": 101.45}, "sites": [["Cs", "2i", 0.0956, 0.2924, 0.098], ["Cs", "2i", 0.0998, 0.8199, 0.5906], ["Cs", "2i", 0.2622, 0.3963, 0.8046], ["Cs", "2i", 0.2755, 0.8343, 0.2591], ["Re", "2i", 0.3291, 0.5139, 0.4153], ["Re", "2i", 0.3304, 0.0493, 0.9471], ["Re", "2i", 0.3899, 0.3627, 0.5341], ["Re", "2i", 0.3877, 0.8297, 0], ["Re", "2i", 0.4911, 0.642, 0.5987], ["Re", "2i", 0.4911, 0.915, 0.8751], ["C", "2i", 0.1377, 0.5333, 0.3185], ["C", "2i", 0.1391, 0.1062, 0.8841], ["C", "2i", 0.2581, 0.2125, 0.5733], ["C", "2i", 0.2622, 0.64, 0.0071], ["N", "2i", 0.0364, 0.1429, 0.848], ["N", "2i", 0.0357, 0.5476, 0.2613], ["N", "2i", 0.1766, 0.1368, 0.5953], ["N", "2i", 0.1935, 0.5367, 0.0148], ["S", "2i", 0.2292, 0.5134, 0.5429], ["S", "2i", 0.2292, 0.8076, 0.8371], ["S", "2i", 0.246, 0.2549, 0.3614], ["S", "2i", 0.2441, 0.968, 0.0639], ["S", "2i", 0.4386, 0.128, 0.8381], ["S", "2i", 0.4359, 0.7709, 0.4802], ["S", "2i", 0.4539, 0.2823, 0.0664], ["S", "2i", 0.4509, 0.5094, 0.2982], ["S", "2i", 0.4712, 0.8436, 0.7082]], "relaxed_in": "r²SCAN+rVV10", "starting_structure": "a calculated one from the Materials Project", "slab": {"atoms": 162, "thickness_A": 27.2, "surface_cell": {"a": 9.89, "b": 15.12, "gamma": 102.6}}}, "values": {"surface_energy_J_per_m2": 0.18, "ionisation_energy_eV": 4.37, "electron_affinity_eV": 2.72, "ionisation_energy_hse06_eV": 4.67, "electron_affinity_hse06_eV": 2.47, "gap_at_face_eV": 1.65, "tensile_surface_stress_averaged_over_directions_N_per_m": 0.1, "outer_atoms_move_out_from_slab_middle_A": {"N": -0.17}}, "ground_state": {"method": "r²SCAN+rVV10", "program": "dft", "energy_above_hull_meV_per_atom": 0, "magnetic_order": "none"}, "notes_on_the_results": {"notes": ["The cut breaks 5.5 Cs–N (3.08 to 3.35 Å), 4.1 Cs–S (3.48 to 4.04 Å) and 2.7 Cs–C (3.46 to 3.51 Å) bonds per nm², for the two new faces together."]}, "run_times": {"this_property": ["The learned potential PET-OMat, first guess at the structure, which DFT may not use (54 atoms): 21 s on 4 vCPUs (AMD EPYC).", "The learned potential PET-OMat, screening and relaxations of candidate slabs, 4 runs: from 6.9 min (at most 128 atoms, 1 face) to 31 min (at most 128 atoms, 13 faces) on 16 vCPUs (AMD EPYC), summing to 63 min.", "r²SCAN+rVV10 relaxation in a fixed cell, 8 runs (4 k-points, cell with vacuum): from 2.0 min (108 atoms, 6 steps) to 5.1 min (108 atoms, 15 steps) on 16 vCPUs (AMD EPYC), summing to 25 min.", "r²SCAN+rVV10 single point, 14 runs: from 18 s (54 atoms, 18 k-points) to 2.8 min (162 atoms, 4 k-points, cell with vacuum) on 16 vCPUs (AMD EPYC), summing to 18 min.", "r²SCAN+rVV10 single point with band energies, 6 runs: from 14 s (54 atoms, 8 k-points, bands at 1 k-point) to 6.2 min (162 atoms, 4 k-points, bands at 14 k-points, cell with vacuum) on 16 vCPUs (AMD EPYC), summing to 23 min.", "HSE06 single point with band energies (54 atoms, 4 k-points, bands at 1 k-point): 52 s on 32 vCPUs (AMD EPYC).", "HSE06 single point, 3 runs (108 atoms, cell with vacuum): from 2.6 min (1 k-point) to 8.9 min (2 k-points) on 16 vCPUs, summing to 15 min.", "Together these used 39 vCPU-hours.", "These runs were for 4 cuts of its faces together."]}}